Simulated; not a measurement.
{"formula": "Ca3WO6", "space_group": "R-3", "property": "point defect", "of": {"defect": "interstitial W"}, "method": {"name": "HSE06 supercell at one k-point, with the atoms held where r²SCAN left them after a search in PBEsol, and corrected for its size", "program": "VASP 6.6.1, with our DFT code for the band gap and the permittivities, and pydefect 0.10.1 for the correction"}, "notes": ["Charges from +6 to 0 were calculated, in a supercell of 80 atoms whose images lie 11.0 Å apart. There, at one mean-value k-point, away from Γ, VASP relaxed 19 defect structures with PBEsol, and then, with r²SCAN, the best at each charge that the defect held. A relaxation stops, often at its first step in the second functional, once it is predicted to gain under 4 meV more in the first or 8 meV in the second, and that gain is counted. One that runs out of steps may have up to 50 meV left. The size correction (after Kumagai and Oba) uses a static permittivity of 12.3 to 14.2 by axis.", "Each charge's spin was chosen at a k-point that splits degenerate levels, and in PBEsol unless another came close there, so a higher one may be the true one. Only its likeliest places were calculated, so a lower one may have been missed. Only the nearest neighbours are listed, so longer bonds may be left out.", "In such a compound of W, HSE06's gap may be too wide as well as too narrow, and the levels' depths err with it.", "The remaining notes are on the crystal's structure and ground state.", "In a wide-gap oxide of Ti, V, Nb, Ta, Mo or W, the gap in r²SCAN is typically 0 to 15% below the measured edge of absorption, by our tests."], "caution": "Some of these results are doubtful; see the notes after them.", "values": {"host_band_gap_eV": 4.88, "stable_charges": null, "transition_levels": [{"charges": "+6/+5", "above_valence_band_eV": 1.76, "below_conduction_band_eV": 3.11}, {"charges": "+5/+3", "above_valence_band_eV": null, "below_conduction_band_eV": null}, {"charges": "+3/+2", "above_valence_band_eV": 2.68, "below_conduction_band_eV": 2.19}, {"charges": "+2/+1", "above_valence_band_eV": 3.54, "below_conduction_band_eV": 1.33}, {"charges": "+1/0", "above_valence_band_eV": null, "below_conduction_band_eV": null}]}, "structure": {"cell": {"a": 9.358, "c": 10.968}, "sites": [["Ca", "18f", 0.0415, 0.2697, 0.2057], ["W", "3a", 0, 0, 0], ["W", "3b", 0, 0, 0.5], ["O", "18f", 0.0261, 0.1773, 0.896], ["O", "18f", 0.0275, 0.1852, 0.4039]], "relaxed_in": "r²SCAN", "starting_structure": "a calculated one from the Alexandria database"}, "ground_state": {"method": "r²SCAN", "program": "our DFT code", "energy_above_hull_meV_per_atom": 0, "magnetic_order": "none"}, "notes_on_the_results": {"notes": ["VASP then ran HSE06 on seven of the defect's structures and on the perfect cell, with the atoms held. Those are the states that were stable in r²SCAN or might become so, with any other spin that lay lowest in PBEsol but that neither of the two could hold, and the hybrid hasn't tested any other charge. The valence-band top is the perfect cell's highest level, moved by r²SCAN's step from its k-point to the true top, and the gap of 4.9 eV is HSE06's by our DFT code. These values leave out spin–orbit coupling, which narrows the ground state's gap by 0.07 eV.", "At a charge of +4 it was run only without spin, between two states that have spin. So a lower state there may have been missed, and the level that skips it isn't settled.", "As the Fermi level rises through the gap, the defect's charge seems to go from +6 to +5, then +3, then +2, then +1, then 0. (+6/+5) lies 1.76 eV above the valence-band top and 3.11 eV below the conduction-band bottom. (+5/+3) isn't settled, and came out 2.31 eV above the valence-band top and 2.57 eV below the conduction-band bottom. It takes more than one electron at once (negative U), and there the charge +4 lies 0.15 eV higher. (+3/+2) lies 2.68 eV above the valence-band top and 2.19 eV below the conduction-band bottom. (+2/+1) lies 3.54 eV above the valence-band top and 1.33 eV below the conduction-band bottom. (+1/0) isn't settled: at a charge of 0, a further electron may well be held like the one before it, but this method can't show by how much. It isn't known whether the defect can turn negative.", "Counting from the valence-band top, the study from r²SCAN's energies, in the same gap, has (+6/+5) at 1.86 eV; (+5/+3) at 2.28 eV; (+3/+2) at 2.65 eV; (+2/+1) at 3.94 eV; (+1/0) at 4.24 eV.", "At a charge of +3, with one unpaired electron and 72% of the atoms' spin on one W, it has 6 O at 1.98 to 2.11 Å. At a charge of +5, with one unpaired electron and 83% of the atoms' spin on one W, it has 6 O at 1.87 to 2.18 Å, and one O atom has moved 0.7 Å towards it. At a charge of +2, with two unpaired electrons and 66% of the atoms' spin on one W, it has 6 O at 2.07 to 2.11 Å and 1 W at 2.48 Å. At a charge of +6, it has 6 O at 1.84 to 2.02 Å, and 2 Ca atoms have moved 0.6 to 0.8 Å away from it. At a charge of +1, with one unpaired electron and 85% of the atoms' spin on two W, it has 6 O at 2.09 to 2.12 Å and 1 W at 2.43 Å.", "At a charge of +1, HSE06 leaves a force of 1.3 eV/Å, net of any in the perfect cell, on an atom, so that state might gain up to some tenths of an eV by relaxing.", "Where W has a partly filled d or f shell, its levels are less sure, since its structures and spins come from semilocal functionals, and a hybrid too can misplace such a shell. At a charge of +6 the correction for the cell's size is 5.3 eV. It takes the charge as a point, and hasn't been tested here at so high a charge, so what rests on that state is less sure than usual.", "These further numbers aren't settled. By HSE06's own states, at +6, +5, +4, +3, +2, +1 and 0, (+1/0) lies 0.15 eV inside the conduction band."], "on_the_method": {"known_error": "This sort of defect wasn't checked systematically, but donors' levels deeper than 0.1 eV were 0.3 eV from measured ones on average, and anion vacancies' 0.5 eV."}}, "run_times": {"this_property": ["Our DFT code, r²SCAN single point (20 atoms, 54 k-points): 12 s on 4 vCPUs (AMD EPYC).", "Our DFT code, HSE06 single point with band energies (20 atoms, 3×3×3 k-mesh, bands at 2 k-points): 48 s on 16 vCPUs (AMD EPYC).", "Our DFT code, r²SCAN single point with band energies (20 atoms, 81 k-points, bands at 4 k-points): 12 s on 4 vCPUs (AMD EPYC).", "Our DFT code, r²SCAN DFPT Γ-point phonons, permittivity and Born charges with their ground state (20 atoms, 54 k-points, further k-points of its own for the field's response): 42 s on 16 vCPUs (AMD EPYC).", "pydefect, finite-size charge corrections, 29 runs: 2 to 3 s each on 4 vCPUs, summing to 64 s.", "Its runs, timed or not, include those on the perfect crystal, and the semilocal search for the defect's structures."]}}